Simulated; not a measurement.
{"material": "amorphous Al₆₉Ta₁₃Zr₁₀Sc₈ oxide", "family": "amorphous high-κ oxides", "design": {"base": "Al", "second": "Sc", "second_percent": 8, "third": "Ta", "third_percent": 13, "fourth": "Zr", "fourth_percent": 10, "nitrogen": 0}, "nominal_atomic_percent": {"Al": 25.75, "O": 62.69, "Sc": 2.99, "Ta": 4.85, "Zr": 3.73}, "method": "One cell of this glass, which learned potentials quenched from the melt and DFT then relaxed. One cell's values scatter about the glass's. Springs kept the hot anions from pairing. So fast a quench leaves more disorder than a real glass has, and the composition may really crystallise or unmix. VASP then calculated the cells in r²SCAN+rVV10 at one k-point, without spin. A cell counts as relaxed if no force is over 0.15 eV/Å. A learned potential proposes how the ions follow a strain or a field, and directions in which it slides are pinned. That can leave one cell's modulus a fifth too high. The moduli are Voigt's averages, an upper bound. Neighbours are counted within 1.32 times the cation's usual distance to its three nearest anions, and their means are over the cations. The mean bond length averages each kind of bond's median. The formation energy is from the elements' crystals and molecules, whose runs had their own cutoff and k-meshes, with no correction. The electrons' responses are plain r²SCAN's. The spectrum is of independent electrons on a finer mesh, with the empty bands raised by HSE06's shift. Tauc's line is fitted where α is 30,000 to 200,000 per cm, and no gap is given where it ends well below the cells' lowest transitions. The index is at 633 nm, from ε∞ in a finite field, with that spectrum's dispersion.", "check_against_measurements": {"summary": "Against measurements on dense films and bulk glasses of oxides and oxynitrides, this method's mean error, and its root-mean-square error in a change, were: density 1% low and 5% (45 cases); Young's modulus 18% low and 21% (29 cases); index 1% high and 3% (34 cases); dielectric constant κ 3% low and 37% (76 cases); Tauc gap 13% low and 23% (31 cases, and 1 with no value). Over amorphous materials of all sorts, they were 1% high and 2% for 50 bond lengths, and 1% high and 13% for 53 coordination numbers. No formation energy or thermal conductivity was compared.", "properties": {"density": {"bar": "met", "least_change_taken_as_resolved": "12%"}, "Young's modulus": {"bar": "missed, with an error in a change of 21% (23% among films), against a bar of 11% and 64% for predicting no change", "least_change_taken_as_resolved": "26%"}, "refractive index": {"bar": "missed, with an error in a change of 4.1% among films, against a bar of 3.5% and 19% for predicting no change", "least_change_taken_as_resolved": "7%"}, "dielectric constant κ": {"bar": "missed, with an error in a change of 37% (45% among films), against a bar of 15% and 90% for predicting no change", "least_change_taken_as_resolved": "57%"}, "Tauc gap": {"bar": "missed, with an error in a change of 23%, against a bar of 9% and 39% for predicting no change", "least_change_taken_as_resolved": "26%"}, "mean bond length": {"bar": "missed, with an error in a change of 2.7% among films, against a bar of 2% and 22% for predicting no change", "least_change_taken_as_resolved": "4%"}, "mean coordination number": {"bar": "missed, with an error in a change of 13% (15% among films), against a bar of 10% and 69% for predicting no change", "least_change_taken_as_resolved": "17%"}}}, "atoms_in_the_cell": {"Al": 26, "O": 64, "Sc": 3, "Ta": 5, "Zr": 4}, "density_g_per_cm3": 4.619, "youngs_modulus_gpa": 161.036, "mean_coordination": 5.132, "mean_bond_length_angstrom": 1.921, "formation_energy_ev_per_atom": -3.309, "static_dielectric_constant": 13.053, "refractive_index": 1.877, "tauc_gap_ev": 5.249, "bulk_modulus_gpa": 144.064, "shear_modulus_gpa": 61.291, "electronic_dielectric_constant": 3.436, "hse06_gap_between_levels_at_gamma_ev": 5.073, "failures": [], "structure_from_the_learned_potential": {"cubic_cell_side_angstrom": 10.406, "positions_angstrom": {"Al": [[5.173, 2.359, 9.828], [1.268, 1.943, 4.802], [5.767, 7.862, 10.384], [3.159, 5.161, 5.915], [0.268, 1.123, 7.692], [3.689, 4.208, 8.663], [6.139, 4.428, 5.025], [6.051, 5.212, 1.841], [3.486, 7.344, 1.763], [8.205, 6.271, 3.615], [10.241, 7.975, 2.129], [1.914, 2.092, 10.174], [6.964, 1.488, 4.637], [0.178, 4.976, 5.407], [2.643, 10.151, 6.016], [8.459, 8.733, 7.839], [9.021, 3.223, 4.11], [4.405, 8.799, 3.952], [9.784, 3.585, 8.384], [6.479, 7.738, 5.49], [8.726, 3.511, 0.787], [1.916, 7.154, 4.733], [0.161, 6.541, 7.658], [9.588, 0.918, 2.793], [4.212, 2.609, 5.851], [5.325, 1.942, 2.529]], "O": [[8.292, 2.271, 10.034], [3.302, 7.408, 3.624], [1.462, 8.855, 5.359], [4.889, 8.737, 5.715], [5.394, 2.497, 4.329], [5.692, 3.562, 6.698], [6.073, 8.192, 3.711], [2.825, 6.8, 6.471], [9.865, 4.525, 10.098], [3.589, 1.656, 2.242], [8.725, 1.358, 4.238], [8.601, 0.351, 1.424], [3.209, 3.793, 7.003], [3.986, 9.171, 2.065], [0.136, 3.203, 5.022], [1.99, 0.479, 0.444], [6.599, 9.233, 0.719], [9.287, 5.043, 4.162], [3.212, 10.18, 4.237], [0.056, 6.825, 5.954], [7.622, 4.879, 1.0], [9.251, 2.828, 2.315], [2.277, 5.044, 9.393], [9.273, 2.126, 7.381], [0.95, 1.017, 3.253], [0.768, 2.43, 8.894], [4.379, 4.818, 4.709], [4.03, 0.947, 6.493], [1.821, 5.29, 4.738], [1.54, 3.225, 1.142], [5.426, 4.018, 9.313], [5.04, 3.786, 2.042], [6.904, 6.731, 9.618], [5.169, 6.722, 1.258], [7.574, 3.265, 5.154], [8.414, 7.247, 2.123], [4.955, 8.529, 8.959], [9.483, 9.433, 3.288], [8.042, 4.263, 8.154], [0.161, 4.807, 7.296], [6.729, 0.759, 6.224], [6.018, 1.205, 8.757], [6.709, 5.349, 3.489], [3.13, 9.288, 7.549], [6.922, 8.468, 7.07], [2.82, 2.677, 4.645], [9.723, 8.4, 0.366], [1.357, 8.949, 1.857], [6.414, 6.0, 6.057], [1.292, 0.93, 6.241], [0.412, 7.304, 3.656], [2.928, 7.743, 10.378], [0.439, 10.15, 8.705], [9.126, 7.164, 8.449], [8.072, 9.982, 8.969], [0.236, 6.341, 1.209], [5.916, 1.635, 0.832], [8.219, 7.612, 4.807], [6.375, 0.563, 3.191], [3.467, 2.562, 9.538], [9.421, 9.439, 6.556], [2.772, 5.592, 1.817], [4.383, 5.966, 8.267], [1.316, 7.478, 8.579]], "Sc": [[7.301, 2.368, 7.335], [7.353, 9.233, 2.606], [3.337, 3.965, 3.176]], "Ta": [[9.969, 8.572, 5.016], [3.279, 7.551, 8.343], [1.441, 5.002, 0.613], [7.438, 0.571, 10.371], [2.577, 0.067, 2.372]], "Zr": [[5.366, 9.974, 7.31], [8.781, 6.5, 0.081], [1.112, 9.039, 10.107], [6.435, 5.381, 8.03]]}}, "structure_relaxed_by_dft": {"cubic_cell_side_angstrom": 10.401, "positions_angstrom": {"Al": [[5.173, 2.366, 9.842], [1.27, 1.94, 4.805], [5.77, 7.864, 10.389], [3.157, 5.156, 5.894], [0.26, 1.122, 7.685], [3.71, 4.216, 8.652], [6.128, 4.424, 5.014], [6.059, 5.205, 1.832], [3.495, 7.331, 1.769], [8.201, 6.264, 3.612], [10.227, 7.987, 2.121], [1.916, 2.098, 10.162], [6.961, 1.493, 4.644], [0.177, 4.965, 5.406], [2.646, 10.142, 6.025], [8.445, 8.72, 7.83], [9.019, 3.218, 4.108], [4.396, 8.804, 3.951], [9.785, 3.585, 8.372], [6.458, 7.727, 5.485], [8.736, 3.51, 0.78], [1.901, 7.15, 4.722], [0.168, 6.536, 7.647], [9.58, 0.922, 2.788], [4.21, 2.6, 5.861], [5.327, 1.931, 2.533]], "O": [[8.283, 2.274, 10.026], [3.286, 7.419, 3.623], [1.466, 8.851, 5.356], [4.868, 8.731, 5.722], [5.381, 2.494, 4.329], [5.689, 3.557, 6.689], [6.062, 8.188, 3.715], [2.812, 6.787, 6.475], [9.871, 4.522, 10.086], [3.583, 1.679, 2.258], [8.719, 1.353, 4.237], [8.606, 0.349, 1.421], [3.217, 3.802, 6.995], [3.988, 9.171, 2.069], [0.135, 3.198, 5.022], [2.004, 0.485, 0.44], [6.583, 9.24, 0.735], [9.287, 5.04, 4.157], [3.209, 10.185, 4.24], [0.064, 6.824, 5.941], [7.629, 4.876, 0.996], [9.254, 2.828, 2.313], [2.304, 5.061, 9.383], [9.263, 2.125, 7.376], [0.945, 1.017, 3.261], [0.769, 2.426, 8.883], [4.375, 4.82, 4.686], [4.026, 0.939, 6.507], [1.813, 5.289, 4.729], [1.542, 3.232, 1.128], [5.45, 4.013, 9.3], [5.062, 3.771, 2.03], [6.914, 6.751, 9.621], [5.179, 6.715, 1.262], [7.565, 3.266, 5.135], [8.411, 7.243, 2.125], [4.936, 8.517, 8.973], [9.471, 9.428, 3.278], [8.05, 4.267, 8.146], [0.169, 4.803, 7.284], [6.722, 0.759, 6.233], [6.005, 1.203, 8.768], [6.707, 5.346, 3.48], [3.108, 9.278, 7.565], [6.906, 8.436, 7.068], [2.817, 2.679, 4.66], [9.713, 8.394, 0.354], [1.34, 8.97, 1.853], [6.41, 5.989, 6.04], [1.292, 0.925, 6.242], [0.408, 7.312, 3.643], [2.908, 7.716, 10.4], [0.412, 10.145, 8.704], [9.113, 7.148, 8.421], [8.035, 9.964, 8.949], [0.244, 6.345, 1.207], [5.911, 1.616, 0.841], [8.21, 7.603, 4.803], [6.37, 0.558, 3.202], [3.471, 2.573, 9.534], [9.399, 9.441, 6.55], [2.791, 5.575, 1.84], [4.409, 5.965, 8.26], [1.305, 7.473, 8.58]], "Sc": [[7.287, 2.374, 7.352], [7.352, 9.224, 2.616], [3.352, 3.925, 3.155]], "Ta": [[9.961, 8.572, 5.013], [3.267, 7.532, 8.336], [1.46, 5.019, 0.614], [7.429, 0.566, 10.365], [2.573, 0.074, 2.37]], "Zr": [[5.37, 9.968, 7.326], [8.789, 6.497, 0.074], [1.113, 9.044, 10.098], [6.452, 5.405, 8.02]]}}, "run_times": ["melt and quench on the learned potential PET-MAD-S 1.6 (with VASP's single points, to correct its pressure), 6 runs (99 to 102 atoms): 8,075 to 8,528 s each on 4 vCPUs (AMD EPYC).", "r²SCAN+rVV10 relaxation in VASP, 6 runs (99 to 102 atoms): 327 to 1,698 s each on 16 vCPUs (AMD EPYC).", "r²SCAN response to a field in VASP, 4 runs (99 to 102 atoms): 1,435 to 2,393 s each on 16 vCPUs (AMD EPYC).", "r²SCAN+rVV10 force constants in VASP, 4 runs (99 to 102 atoms): 698 to 864 s each on 16 vCPUs (AMD EPYC).", "r²SCAN+rVV10 elastic constants in VASP, 6 runs (99 to 102 atoms): 696 to 1,580 s each on 16 vCPUs (AMD EPYC, Intel Xeon).", "HSE06 levels in VASP, 4 runs (99 to 102 atoms): 145 to 694 s each on 16 vCPUs (AMD EPYC).", "r²SCAN optical spectrum in VASP, 4 runs (99 to 102 atoms): 591 to 771 s each on 16 vCPUs (AMD EPYC, Intel Xeon)."]}